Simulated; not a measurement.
{"formula": "CaMgPtGa", "space_group": "Cmc2_1", "property": "electric field gradients and quadrupole couplings", "method": {"name": "r²SCAN", "program": "dft", "known_error": "These runs use's own PAW data, which differ from the ground state's."}, "notes": ["The gradients are for atoms at rest. Vzz is the tensor's principal value of largest size. A coupling is the size of eQVzz/h, for the isotope's tabulated quadrupole moment Q (Stone, IAEA, INDC(NDS)-0833, 2021).", "Spin–orbit coupling is left out, which can move the gradients at and beside Pt. In our tests it moved some heavy elements' by next to nothing, and Bi's in Bi₂Se₃ by over half.", "We haven't compared a gradient at Pt with measurement, so the known error doesn't cover it."], "caution": "Some of these results are doubtful; see the notes after them.", "structure": {"cell": {"a": 4.285, "b": 10.18, "c": 7.557}, "sites": [["Ca", "4a", 0, 0.0645, 0], ["Mg", "4a", 0, 0.3477, 0.1795], ["Pt", "4a", 0, 0.2182, 0.4844], ["Ga", "4a", 0, 0.3403, 0.7917]], "relaxed_in": "r²SCAN", "starting_structure": "a calculated one from the Open Quantum Materials Database"}, "values": {"sites": {"Ca": {"Vzz_1e21_V_per_m2": 3.11, "asymmetry": 0.96, "isotope": "43Ca", "quadrupole_coupling_size_MHz": 3.06, "highest_NQR_line_MHz": 0.592}, "Mg": {"Vzz_1e21_V_per_m2": 1.58, "asymmetry": 0.2, "isotope": "25Mg", "quadrupole_coupling_size_MHz": 7.62, "highest_NQR_line_MHz": 2.27}, "Pt": {"Vzz_1e21_V_per_m2": 24.6, "asymmetry": 0.16, "Vzz_axis": "towards a neighbouring Ca"}, "Ga": {"Vzz_1e21_V_per_m2": 3.86, "asymmetry": 0.65, "isotope": "69Ga", "quadrupole_coupling_size_MHz": 16.0, "highest_NQR_line_MHz": 8.53}}}, "ground_state": {"method": "r²SCAN", "program": "dft", "energy_above_hull_meV_per_atom": 15, "magnetic_order": "none"}, "notes_on_the_results": {"notes": ["By Löwdin's projections in the DFT code, Pt's d orbitals hold 9.21 electrons, and dxy + dx²−y² − (dxz + dyz)/2 − dz² is −0.07, with z along the axis of Vzz. These counts move charge from anions to cations, so they compare only between sites with like neighbours, and to about 0.03 electron. A positive imbalance makes Vzz more positive, but uneven p orbitals, which aren't counted, often outweigh it.", "The gradient at Pt is what is left of large parts that cancel.", "At Ca, Mg and Ga, a coarser mesh of k-points may change the gradient by up to a quarter, or by 0.04 × 10²¹ V/m² where it is small.", "Where the asymmetry is near 1, Vzz's sign and axis say little."]}, "run_times": {"this_property": ["r²SCAN single point with electric field gradients (8 atoms, 2,520 k-points): 2.1 min on 4 vCPUs (Intel Xeon).", "r²SCAN single point with electric field gradients on a coarser k-mesh as a check (8 atoms, 1,344 k-points): 53 s on 4 vCPUs (Intel Xeon).", "r²SCAN single point (8 atoms, 540 k-points): 43 s on 4 vCPUs (AMD EPYC).", "Together these used 15 vCPU-minutes."]}}